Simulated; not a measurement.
{"formula": "CsTlHfCl6", "space_group": "P-31c", "property": "Bader charges", "method": {"name": "r²SCAN+rVV10, with Bader's analysis of the density", "program": "our DFT code", "known_error": "In our tests on over 100 crystals, our DFT code's and VASP's mean charges of an element differed by 0.01 e in the median, and by about 0.3 e at most, in perchlorates, where our DFT code's match a calculation with all the electrons."}, "notes": ["A Bader charge is not an oxidation state: in a salt it's usually smaller, and in an alloy it also counts how the atoms share the space.", "Our own script averages the atoms' charges, and gives any maximum of the density on a bond between two like atoms of a non-metal or metalloid to those atoms.", "The values leave out spin–orbit coupling.", "The remaining notes are on the crystal's structure and ground state.", "The gap of a halide in r²SCAN+rVV10 is typically 25 to 35% too narrow, by our tests.", "With spin–orbit coupling a gap in r²SCAN+rVV10 is usually too narrow, so it needn't be nearer the real one than the gap without."], "structure": {"cell": {"a": 7.762, "c": 12.079}, "sites": [["Cs", "2b", 0, 0, 0], ["Tl", "2c", "1/3", "2/3", 0.25], ["Hf", "2d", "2/3", "1/3", 0.25], ["Cl", "12i", 0.069, 0.4149, 0.6326]], "relaxed_in": "r²SCAN+rVV10", "starting_structure": "a calculated one from the Alexandria database"}, "values": {"mean_charges_e": {"Cs": 0.89, "Tl": 0.79, "Hf": 2.51, "Cl": -0.7}, "mean_basin_volumes_Å3": {"Cs": 38.6, "Tl": 33.9, "Hf": 11.5, "Cl": 34.4}}, "ground_state": {"method": "r²SCAN+rVV10", "program": "our DFT code", "energy_above_hull_meV_per_atom": 90, "magnetic_order": "none"}, "notes_on_the_results": {"notes": ["The basins leave out 8% of the cell, where the density is under 0.001 electrons per bohr³."]}, "run_times": {"this_property": ["Our DFT code, r²SCAN+rVV10 single point with Bader charges (18 atoms, 75 k-points): 18 s on 16 vCPUs (Intel Xeon)."]}}